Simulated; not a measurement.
{"formula": "Pb4(CO3)Cl6·H2O", "space_group": "P2_1/m", "property": "relaxed structure and formation energy", "method": {"name": "r²SCAN+rVV10", "program": "dft", "known_error": "On molecular and organic crystals with hydrogen in our tests, none with a Hubbard U, it put 14 formation energies 0.1 eV per atom below their measured enthalpies, and made volumes 5% too small, on average. Its competing phases and elements may have used any of our builds. Put on one zero, their energies agreed within 0.13 meV per atom in nine of ten, but about one magnetic run in fifty ended in another state."}, "notes": ["A learned potential took the relaxation's first steps, and DFT finished it. No distortion of lower symmetry was looked for, except any that an order of spins or orbitals brings, so the crystal may be unstable against one.", "The values with spin–orbit coupling rest on a further run, with no atom moved. All the others leave it out. In our tests on four compounds of Pb, formation energies lay 0.12 eV per atom below measured enthalpies on average without the coupling, and 0.03 below with it.", "The hull is built from a list of measured and predicted phases of these elements, in the same method. Most of those were relaxed by a learned potential and then loosely by DFT, which in a few left the potential's cell as it was.", "Without spin–orbit coupling, which lowers free atoms of Tl, Pb, Bi and Po, the cohesive energy is too high.", "A label such as Pb1 counts that element's sites, in the structure's order.", "The formation energy is relative to fcc Pb, H₂ molecules, graphite, O₂ molecules and Cl₂ molecules.", "Our list of phases has no other structure of this formula, so none was compared.", "The gap in r²SCAN+rVV10 is typically 20 to 30% too narrow, by our tests.", "With spin–orbit coupling a gap in r²SCAN+rVV10 is usually too narrow, so it needn't be nearer the real one than the gap without."], "structure": {"cell": {"a": 4.176, "b": 9.162, "c": 16.496, "beta": 91.68}, "sites": [["Pb", "2e", 0.2406, 0.25, 0.4631], ["Pb", "2e", 0.2498, 0.25, 0.9856], ["Pb", "4f", 0.3065, 0.5119, 0.7675], ["H", "4f", 0.258, 0.6667, 0.3976], ["C", "2e", 0.9097, 0.25, 0.7446], ["O", "2e", 0.173, 0.25, 0.7883], ["O", "2e", 0.7466, 0.25, 0.5655], ["O", "4f", 0.2094, 0.6273, 0.2788], ["Cl", "2e", 0.2143, 0.25, 0.2821], ["Cl", "2e", 0.7576, 0.25, 0.1043], ["Cl", "4f", 0.2606, 0.5495, 0.0863], ["Cl", "4f", 0.2666, 0.5296, 0.5869]], "relaxed_in": "r²SCAN+rVV10", "before_relaxation": {"source": "a measured one from the Crystallography Open Database", "space_group": "P2_1/m", "cell": {"a": 4.202, "b": 9.202, "c": 16.661, "beta": 91.83}, "sites": [["Pb", "2e", 0.2391, 0.25, 0.4585], ["Pb", "2e", 0.2458, 0.25, 0.9884], ["Pb", "4f", 0.31, 0.5096, 0.7682], ["H", "4f", 0.2492, 0.664, 0.4031], ["C", "2e", 0.916, 0.25, 0.7457], ["O", "2e", 0.175, 0.25, 0.7875], ["O", "2e", 0.747, 0.25, 0.5632], ["O", "4f", 0.207, 0.6271, 0.2771], ["Cl", "2e", 0.2108, 0.25, 0.2811], ["Cl", "2e", 0.7557, 0.25, 0.1043], ["Cl", "4f", 0.2618, 0.5502, 0.0858], ["Cl", "4f", 0.269, 0.5309, 0.5879]]}}, "values": {"formation_energy_eV_per_atom": -1.424, "energy_above_hull_meV_per_atom": 0, "cohesive_energy_eV_per_atom": 4.02, "band_gap_eV": 3.93, "gap_is_direct": false, "least_direct_gap_eV": 4.08, "density_g_per_cm3": 5.89, "volume_Å3_per_atom": 18.55, "magnetic_order": "none", "formation_energy_with_spin_orbit_eV_per_atom": -1.345, "band_gap_with_spin_orbit_eV": 3.38, "least_direct_gap_with_spin_orbit_eV": 3.41, "dimensions_of_bonding": 3, "is_polar": false, "nearest_neighbours_Å": {"H–O": 0.98, "C–O": 1.28, "Pb–O": 2.49, "H–Cl": 2.69, "Pb–Cl": 2.84}, "neighbours": {"Pb1": "2 O at 2.67 and 2.70 Å (102° apart) and 7 Cl (1 at 2.98, 4 at 3.02 and 2 at 3.28 Å)", "Pb2": "8 Cl at 2.84 to 3.21 Å", "Pb3": "3 O (1 at 2.49, 1 at 2.53 and 1 at 2.60 Å) and 6 Cl at 2.98 to 3.48 Å", "H": "1 O at 0.98 Å, facing 1 O at 2.00 Å (O–H···O 139°)", "C": "3 O (2 at 1.28 and 1 at 1.30 Å)", "O1 and O3": "1 C at 1.28 to 1.30 Å and 2 Pb at 2.49 to 2.60 Å", "O2": "2 H at 0.98 Å (103° apart) and 2 Pb at 2.67 and 2.70 Å (Pb–O–Pb 102°)", "Cl1": "5 Pb (1 at 2.98, 2 at 3.09 and 2 at 3.17 Å)", "Cl2": "4 Pb (1 at 2.84, 1 at 2.88 and 2 at 3.06 Å)", "Cl3": "5 Pb at 3.02 to 3.48 Å", "Cl4": "1 H at 2.69 Å (bonded to another atom) and 4 Pb (1 at 2.98, 2 at 3.02 and 1 at 3.28 Å)"}, "shortest_distances_of_other_pairs_Å": {"Pb–C": 2.93}, "lowest_mixture_of_other_formulas": [{"formula": "Pb2(CO3)Cl2", "space_group": "P4/mbm", "share_of_atoms": 0.471, "formation_energy_eV_per_atom": -1.519, "structure_is_from": "the Materials Project"}, {"formula": "PbCl2", "space_group": "Pnma", "share_of_atoms": 0.353, "formation_energy_eV_per_atom": -1.464, "structure_is_from": "the Materials Project"}, {"formula": "H2O", "space_group": "R-3", "share_of_atoms": 0.176, "formation_energy_eV_per_atom": -1.067, "structure_is_from": "the Materials Project"}], "energy_above_that_mixture_meV_per_atom": -5}, "measured": ["Measured at an unlisted temperature: a = 4.202 Å, b = 9.202 Å, c = 16.661 Å and β = 91.83° (Steele et al., Mineralogical Magazine, 1999; COD 9009513). The relaxed volume is 2.0% smaller. In the measured cell, the relaxed fractional coordinates put every atom within 0.11 Å of its measured place.", "Measured: density 5.71 g/cm³ (barstowite, measured specific gravity).", "Measured: density 5.77 g/cm³ (barstowite, X-ray cell).", "Measured: volume 18.94 Å³/atom (diffraction)."], "notes_on_the_results": {"notes": ["Through its 2 O and 7 Cl, Pb1 shares faces with 2 Pb, edges with 8 Pb, and corners with 2 Pb. Through its 8 Cl, Pb2 shares faces with 2 Pb, edges with 10 Pb, and corners with 4 Pb. Through its 3 O and 6 Cl, Pb3 shares faces with 3 Pb, edges with 5 Pb and 1 C, and corners with 6 Pb and 1 C. Through its 3 O, C shares edges with 2 Pb, and corners with 2 Pb.", "The relaxed crystal is itself among the listed phases, one from the Materials Project, and the Materials Project or the COD lists a sample in its space group.", "No moments survive from a start with parallel spins.", "The band gap is indirect, from the zone-boundary point k = (0, 0, 0.5) to a point near k = (0, 0.39, 0.5). At their nearest, the two edges' k-points lie 0.27 Å⁻¹ apart. The least direct gap lies at a point near k = (0, 0, 0.3). Here k is in the reciprocal axes of the conventional cell."]}, "run_times": {"relaxation_and_ground_state": ["The learned potential PET-MAD, first guess at the structure, which DFT may not use (34 atoms): 11 s on 4 vCPUs (Intel Xeon).", "r²SCAN+rVV10 single point (34 atoms, 16 k-points, spin-polarised): 18 s on 16 vCPUs (AMD EPYC).", "r²SCAN+rVV10 single point (34 atoms, 12 k-points): 29 s on 4 vCPUs (AMD EPYC).", "r²SCAN+rVV10 relaxation, 2 runs (34 atoms): 25 s (16 k-points, 11 steps) and 25 s (64 k-points, 2 steps) on 16 vCPUs (AMD EPYC).", "r²SCAN+rVV10 single point with band energies, 3 runs (34 atoms, 16 k-points): from 13 s (bands at 19 k-points) to 24 s (bands at 54 k-points) on 16 vCPUs (AMD EPYC), summing to 51 s.", "r²SCAN+rVV10+SOC single point with band energies, 2 runs (34 atoms, 12 k-points): 33 s (bands at 14 k-points) and 37 s (with a search for the band edges over many further k-points) on 16 vCPUs (AMD EPYC).", "Together these used 53 vCPU-minutes."]}}